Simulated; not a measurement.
{"material": "amorphous HfSiO₄", "defect": "Hf in place of Si", "method": "These results are calculated by density functional theory, in the hybrid HSE06 unless a key names another functional. The film is modelled by 6 periodic cells, with no surface, which were chosen from 8 for a low energy, a wide gap and few dangling bonds. First the learned potential PET-MAD-S 1.6 quenched them from the melt at about 70 K/ps, with springs to keep hot anions from pairing. r²SCAN then aged each by keeping whichever of over 100 local disturbances lowered it, and r²SCAN+rVV10 relaxed it to zero stress. Plain r²SCAN then relaxed its atoms once more. Each site is a random Si atom of a cell. The film only relaxes about the defect, and isn't melted or annealed with it, so an impurity that was there during growth may be bonded otherwise. Our plane-wave PAW DFT code relaxed each charge at fixed volume and spin, first in r²SCAN (500 eV) from distorted starts and from the neighbouring charges' structures, and then in HSE06 (450 eV) from the best of those, at Γ. Spin–orbit coupling and zero-point motion are left out. Charged cells have Kumagai and Oba's correction, and vertical levels that of Gake et al., both in our own code, with the film's dielectric constants from perturbation theory in r²SCAN, at Γ in one to three of its cells.", "known_error": "In our tests, mostly on vacancies, H and main-group guests in oxides and nitrides, a site's thermodynamic level in HSE06 moved by 0.05 eV in VASP at the same structures (root mean square), by 0.2 in a cell four times as large, and by 0.2 with 60% more starts, which moved a mean of six sites by 0.1. Most hardly moved, and a few by 1 eV or more. Those starts moved HSE06's vertical levels by 0.4 eV, and formation energies in both HSE06 and r²SCAN by 0.2, apart from two sites in Si₃N₄. Where we compared them, HSE06's gaps of such cells lay from about 1.5 eV under measured ones (SiO₂ and AlN) to about 1 over (Nb₂O₅), so whether a level near an edge is in a real film's gap isn't settled.", "check_against_measurements": "In HSE06, eleven vertical levels in amorphous oxides were 0.9 eV from measured absorption, photoemission and detrapping energies (root mean square), which misses our bar of 0.6, though an absorption also has the attraction that these leave out. The error in a change was 1.2 eV, against 2.1 for predicting none. HSE06's thermodynamic levels in two silicate glasses failed against redox potentials in melts: under 80% of pairs were in order, and changes were worse than predicting none. A melt compensates each charge and these cells don't, and the errors follow the defect's charge, by about 1 eV for each unit.", "definitions": "A level is the Fermi level at which two relaxed charges are equal in energy, whatever barrier lies between them. A vertical level keeps the atoms of its first charge, and has no attraction between electron and hole. Each method's edges are its own highest filled and lowest empty levels of the same cell with nothing added. They can be tail states, and they and the film's own traps can lie on the miscoordinated atoms that a fast quench leaves. U is the level at which a charge gains an electron less that at which it loses one. It is given only at sites where every carrier is on or beside the defect, and the spin on the Hf changes in both steps with no bond between anions made or broken, so its mean needn't be the difference of the mean levels. A carrier counts as spread if under about half of it lies in a sphere of 15 atoms' volume. So small a cell can't hold a shallow, hydrogen-like state. A state with no unpaired electron is spin-restricted. Each method has its own state of each charge, which is the lowest that it found, except that one with a spread carrier has to be 0.7 eV lower to count, and one with a carrier trapped elsewhere 0.5 eV. Charges that weren't tried can be lower, as the film itself can trap further carriers. A bond is any contact within 0.45 Å of the covalent radii's sum that no third atom bridges at over 80°. Formation energies have the Fermi level at the method's own valence edge, and exchange atoms with hcp Hf and Si. They leave out what the glass itself gained, where undoing the defect shows a gain. If the Hf held all the change, its formal valence would be the charge plus 4. An atom's spin or share is that in its Voronoi cell.", "charges_tried": ["+1", "0", "−1"], "site": "3 of 6", "place_angstrom": [4.0, 0.22, 10.91], "bonds_of_the_Si_that_was_there_in_r2scan": "O at 1.60, O at 1.61, O at 1.61, O at 1.63 Å", "the_host_cells_atoms_by_number_of_bonds_in_r2scan": {"Hf": {"5": 3, "6": 9, "7": 6}, "O": {"2": 35, "3": 35, "4": 2}, "Si": {"4": 18}}, "structure_before_relaxing_made_from_the_r2scan_host": {"lattice_angstrom": [[11.518, -0.113, 0.34], [-0.113, 11.461, 0.199], [0.34, 0.199, 11.289]], "positions_angstrom": {"Hf1": [7.66, 9.2, 2.18], "Hf2": [6.88, 6.23, 3.73], "Hf3": [9.66, 10.24, 7.6], "Hf4": [7.88, 3.55, 4.8], "Hf5": [10.28, 5.76, 9.98], "Hf6": [1.87, 8.16, 2.47], "Hf7": [10.61, 1.58, 5.61], "Hf8": [9.3, 8.92, 10.45], "Hf9": [7.27, 6.75, 11.38], "Hf10": [7.3, 0.22, 5.04], "Hf11": [2.53, 3.62, 5.85], "Hf12": [1.2, 1.51, 1.29], "Hf13": [2.42, 6.29, 8.42], "Hf14": [11.29, 7.45, 7.28], "Hf15": [5.84, 5.38, 6.86], "Hf16": [1.48, 0.86, 7.5], "Hf17": [9.59, 0.59, 2.69], "Hf18": [4.98, 1.98, 6.75], "O19": [6.54, 9.59, 6.0], "O20": [5.34, 0.03, 6.17], "O21": [5.98, 5.49, 8.83], "O22": [7.21, 1.67, 10.68], "O23": [5.86, 9.75, 2.57], "O24": [10.62, 7.07, 11.47], "O25": [10.53, 7.1, 2.91], "O26": [0.44, 6.56, 8.76], "O27": [6.72, 6.99, 5.91], "O28": [11.37, 9.42, 6.47], "O29": [9.76, 3.47, 5.84], "O30": [6.53, 2.09, 5.36], "O31": [7.47, 4.14, 2.76], "O32": [2.27, 10.68, 8.38], "O33": [4.5, 3.94, 6.6], "O34": [4.78, 9.69, 8.24], "O35": [9.92, 5.5, 7.9], "O36": [4.1, 11.14, 3.84], "O37": [10.92, 6.75, 5.5], "O38": [9.6, 9.0, 1.24], "O39": [0.94, 3.48, 1.36], "O40": [8.79, 10.44, 9.35], "O41": [4.07, 6.64, 6.83], "O42": [8.59, 7.06, 9.86], "O43": [3.47, 5.2, 9.66], "O44": [3.64, 10.18, 10.57], "O45": [4.86, 0.98, 9.79], "O46": [3.94, 9.11, 5.83], "O47": [4.98, 6.28, 3.23], "O48": [0.95, 9.36, 3.75], "O49": [2.9, 8.11, 9.14], "O50": [2.88, 7.24, 4.4], "O51": [5.47, 6.03, 11.29], "O52": [6.28, 4.71, 4.91], "O53": [9.72, 2.86, 8.24], "O54": [4.51, 0.02, 1.01], "O55": [0.67, 8.42, 0.95], "O56": [7.76, 8.18, 4.07], "O57": [0.88, 2.35, 5.79], "O58": [3.36, 9.27, 2.07], "O59": [7.47, 6.99, 1.95], "O60": [11.11, 0.34, 1.5], "O61": [1.78, 7.71, 6.72], "O62": [3.01, 4.6, 4.2], "O63": [3.63, 1.87, 4.95], "O64": [3.06, 2.02, 7.4], "O65": [8.87, 5.54, 4.36], "O66": [5.37, 3.51, 10.48], "O67": [1.83, 4.95, 7.04], "O68": [8.08, 4.77, 0.2], "O69": [8.18, 10.69, 3.71], "O70": [2.5, 6.3, 2.16], "O71": [0.56, 1.94, 8.87], "O72": [9.82, 1.42, 10.4], "O73": [8.67, 0.18, 6.36], "O74": [10.49, 8.63, 8.75], "O75": [10.81, 3.91, 10.33], "O76": [2.63, 1.03, 11.13], "O77": [8.84, 8.62, 6.59], "O78": [10.95, 2.26, 3.45], "O79": [10.83, 11.32, 4.65], "O80": [7.52, 8.84, 11.43], "O81": [8.19, 11.25, 1.25], "O82": [11.07, 0.33, 7.19], "O83": [8.67, 1.66, 4.22], "O84": [1.79, 11.28, 5.4], "O85": [9.98, 4.26, 1.9], "O86": [8.54, 2.22, 1.32], "O87": [6.26, 2.34, 8.23], "O88": [11.47, 4.84, 3.86], "O89": [7.74, 4.32, 6.9], "O90": [2.12, 1.01, 2.9], "Si91": [3.19, 7.68, 5.93], "Si92": [7.57, 8.34, 5.68], "Si93": [10.4, 6.05, 4.17], "Si94": [11.27, 3.71, 2.73], "Si95": [9.3, 4.13, 7.3], "Si96": [10.69, 7.78, 1.45], "Si97": [8.47, 3.89, 1.51], "Si98": [5.95, 2.17, 9.79], "Si99": [3.33, 9.64, 9.08], "Si100": [4.42, 10.41, 2.42], "Si101": [5.05, 9.92, 6.68], "Si102": [5.02, 5.05, 10.07], "Si103": [3.41, 5.94, 3.43], "Si104": [0.46, 10.37, 4.87], "Si105": [8.57, 1.3, 11.39], "Si106": [2.99, 0.63, 4.18], "Si107": [10.66, 2.5, 9.55], "Hf108": [4.0, 0.22, 10.91]}}, "gap_in_hse06_ev": 6.04, "gap_in_r2scan_ev": 4.88, "levels": [{"charges": "+1/0", "above_valence_edge_in_hse06_ev": 0.64, "below_conduction_edge_in_hse06_ev": 5.4, "above_valence_edge_in_r2scan_ev": -0.02, "notes_on_hse06": ["Here a carrier lies mainly on the film's atoms beyond the defect's first neighbours at charge +1, in a trap that the film has anyway or that the defect made."]}, {"charges": "0/−1", "above_valence_edge_in_hse06_ev": 5.18, "below_conduction_edge_in_hse06_ev": 0.86, "above_valence_edge_in_r2scan_ev": 4.28, "notes_on_hse06": ["Here a carrier lies mainly on the film's atoms beyond the defect's first neighbours at charge −1, in a trap that the film has anyway or that the defect made."]}], "states_in_hse06": [{"charge": "+1", "unpaired_electrons": 1, "carriers": "some trapped elsewhere in the film", "lowest_of_the_charges_tried_at_fermi_levels": "below 0.64 eV", "formation_energy_in_r2scan_ev": -0.39, "correction_included_in_hse06_ev": 0.45, "bonds_of_the_added_Hf": "O at 1.90, O at 1.90, O at 1.96, O at 2.00 Å", "atoms_with_most_spin": [{"atom": "O67", "spin": 0.9, "from_the_added_atom_angstrom": 6.5, "bonds": "Hf at 2.10, Hf at 2.17 Å"}], "other_minima": [{"uncorrected_energy_over_this_in_hse06_ev": 0.75, "unpaired_electrons": 1, "carriers": "on or beside the defect"}], "unpaired_electrons_tried_in_either_method": [1], "starts": {"HSE06": 4, "r²SCAN": 9}, "largest_force_ev_per_angstrom": 0.028, "relaxed_positions_of_atoms_that_moved_over_0.15_angstrom": {"Hf6": [1.98, 8.31, 2.42], "Hf11": [2.66, 3.45, 5.66], "Hf18": [5.04, 1.95, 6.99], "O23": [5.8, 9.53, 2.62], "O30": [6.56, 2.08, 5.51], "O36": [4.19, 11.08, 3.97], "O41": [3.96, 6.53, 6.8], "O44": [3.75, 10.07, 10.52], "O45": [5.01, 1.25, 9.28], "O53": [9.64, 2.97, 8.33], "O54": [4.92, 0.22, 1.25], "O58": [3.28, 9.65, 1.94], "O70": [2.56, 6.43, 2.09], "O76": [2.55, 1.3, 11.16], "O87": [6.47, 2.81, 8.14], "O89": [7.82, 4.5, 6.83], "Si98": [6.12, 2.41, 9.64], "Si100": [4.54, 10.48, 2.49], "Hf108": [4.19, 0.39, 10.9]}}, {"charge": "0", "unpaired_electrons": 0, "lowest_of_the_charges_tried_at_fermi_levels": "above 0.64 eV and below 5.18 eV", "formation_energy_in_r2scan_ev": -0.41, "bonds_of_the_added_Hf": "O at 1.91, O at 1.93, O at 1.94, O at 2.01, O at 2.42 Å", "unpaired_electrons_tried_in_either_method": [0], "starts": {"HSE06": 2, "r²SCAN": 8}, "largest_force_ev_per_angstrom": 0.013, "relaxed_positions_of_atoms_that_moved_over_0.15_angstrom": {"Hf6": [2.03, 8.38, 2.4], "Hf12": [1.11, 1.55, 1.44], "O22": [7.29, 1.76, 10.58], "O23": [5.77, 9.46, 2.71], "O36": [4.18, 11.09, 4.04], "O44": [3.63, 9.83, 10.52], "O45": [4.97, 0.99, 9.69], "O49": [2.84, 8.05, 8.85], "O50": [3.02, 7.38, 4.29], "O54": [5.03, 0.23, 1.34], "O58": [3.3, 9.8, 1.88], "O61": [1.73, 7.58, 6.56], "O70": [2.59, 6.5, 2.07], "O76": [2.49, 1.17, 11.23], "O87": [6.29, 2.5, 8.18], "Si100": [4.59, 10.52, 2.58], "Hf108": [4.06, 0.09, 11.14]}}, {"charge": "−1", "unpaired_electrons": 1, "carriers": "some trapped elsewhere in the film", "lowest_of_the_charges_tried_at_fermi_levels": "above 5.18 eV", "formation_energy_in_r2scan_ev": 3.87, "correction_included_in_hse06_ev": -0.08, "bonds_of_the_added_Hf": "O at 1.91, O at 1.93, O at 1.94, O at 2.01, O at 2.38 Å", "atoms_with_most_spin": [{"atom": "Hf17", "spin": 0.4, "from_the_added_atom_angstrom": 6.3, "bonds": "O at 1.93, O at 2.12, O at 2.14, O at 2.26, O at 2.34, O at 2.41, O at 2.75 Å"}, {"atom": "Hf1", "spin": 0.25, "from_the_added_atom_angstrom": 5.1, "bonds": "O at 2.00, O at 2.17, O at 2.19, O at 2.22, O at 2.24, O at 2.26, O at 2.30 Å"}], "unpaired_electrons_tried_in_either_method": [1], "starts": {"HSE06": 2, "r²SCAN": 8}, "largest_force_ev_per_angstrom": 0.039, "relaxed_positions_of_atoms_that_moved_over_0.15_angstrom": {"Hf5": [10.39, 5.69, 10.09], "Hf6": [2.03, 8.38, 2.37], "Hf8": [9.15, 9.0, 10.37], "Hf12": [1.09, 1.6, 1.47], "Hf17": [9.47, 0.38, 2.68], "O23": [5.75, 9.31, 2.63], "O24": [10.96, 6.63, 11.71], "O25": [10.42, 7.2, 2.97], "O36": [4.21, 11.05, 4.04], "O37": [10.78, 6.77, 5.56], "O38": [9.6, 8.76, 0.99], "O40": [8.66, 10.49, 9.23], "O42": [8.74, 7.01, 10.03], "O44": [3.52, 9.88, 10.54], "O49": [2.84, 8.07, 8.87], "O50": [3.03, 7.38, 4.31], "O54": [5.08, 0.18, 1.34], "O58": [3.29, 9.81, 1.89], "O61": [1.71, 7.57, 6.58], "O69": [7.62, 10.87, 3.61], "O70": [2.6, 6.5, 2.09], "O76": [2.49, 1.24, 11.26], "O78": [11.2, 2.3, 3.61], "O81": [8.18, 11.1, 1.09], "O85": [9.91, 4.04, 2.06], "O86": [8.43, 2.09, 1.33], "O90": [2.26, 0.9, 2.87], "Si97": [8.42, 3.75, 1.56], "Si100": [4.64, 10.45, 2.58], "Hf108": [4.03, 0.1, 11.2]}}]}